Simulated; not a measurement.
{"formula": "Mg5Pd6Si", "space_group": "Cmmm", "property": "surface energy and work function", "of": {"face": "(0 2 1)", "terminations": ["Mg, with Pd at 0.48 Å and Mg at 0.71 Å beneath it as cut", "Pd, with Mg at 0.33 Å beneath it as cut"]}, "method": {"name": "r²SCAN on a slab", "program": "dft", "known_error": "In our r²SCAN tests, work functions were 0.2 eV too low on average and up to 0.7 (37 faces of 16 crystals), and five elements' mean surface energies within 21% of measurement; compounds' are untested."}, "notes": ["The surface stress is rough: in our test on one face of a metal, it went from 0.8 to 1.9 N/m with the mesh and the thickness.", "The slab's two sides differ, so its energy and stress are their means, and any pair of numbers is in the order of the terminations.", "The slab is bare and stoichiometric. A learned potential (PET-OMat) chose its cut and starting positions, from which r²SCAN relaxed it, with its middle held. A reconstruction may have been missed, and no other thickness was tried."], "structure": {"cell": {"a": 4.459, "b": 13.365, "c": 6.158}, "sites": [["Mg", "2a", 0, 0, 0], ["Mg", "4i", 0, 0.3305, 0], ["Mg", "4j", 0, 0.3287, 0.5], ["Pd", "4l", 0, 0.5, 0.2667], ["Pd", "8n", 0, 0.1563, 0.2605], ["Si", "2d", 0, 0, 0.5]], "relaxed_in": "r²SCAN", "starting_structure": "a calculated one from the Alexandria database", "slab": {"atoms": 36, "thickness_A": 13.6, "surface_cell": {"a": 4.46, "b": 9.36, "gamma": 103.8}}}, "values": {"mean_surface_energy_J_per_m2": 1.31, "work_function_eV": [3.56, 4.07], "mean_tensile_surface_stress_averaged_over_directions_N_per_m": 1.4, "outer_atoms_move_out_from_slab_middle_A": [{"Mg": -0.05}, {"Pd": -0.28}]}, "ground_state": {"method": "r²SCAN", "program": "dft", "energy_above_hull_meV_per_atom": 10, "magnetic_order": "none"}, "notes_on_the_results": {"notes": ["The cut breaks 32.1 Mg–Pd (2.63 to 2.83 Å), 9.9 Mg–Mg (3.08 to 3.18 Å), 9.9 Pd–Pd (2.95 to 3.28 Å) and 2.5 Pd–Si (2.56 Å) bonds per nm², besides 2.5 Mg–Si (3.08 Å) contacts, for the two new faces together.", "Another cut of this face gives 1.34 J/m², as the mean of its two sides.", "Another cut of this face gives 1.39 J/m²."]}, "run_times": {"this_property": ["The learned potential PET-OMat, first guess at the structure, which DFT may not use (12 atoms): 8 s on 4 vCPUs (AMD EPYC).", "The learned potential PET-OMat, screening and relaxations of candidate slabs, 3 runs (at most 112 atoms): from 52 s (1 face) to 4.3 min (14 faces) on 16 vCPUs, summing to 6.1 min.", "r²SCAN relaxation in a fixed cell, 6 runs (cell with vacuum): from 36 s (48 atoms, 30 k-points, 5 steps) to 5.3 min (72 atoms, 20 k-points, 4 steps) on 16 vCPUs, summing to 12 min.", "r²SCAN single point, 12 runs: from 27 s (12 atoms, 1,144 k-points) to 6.3 min (72 atoms, 42 k-points, cell with vacuum) on 16 vCPUs, summing to 18 min.", "Together these used 9.8 vCPU-hours.", "These runs were for 6 cuts of its faces together."]}}